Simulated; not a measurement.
{"formula": "Ca2CeTaN4", "space_group": "P2/m", "property": "relaxed structure and formation energy", "method": {"name": "r²SCAN", "program": "dft", "known_error": "On compounds other than oxides and halides in our tests, it missed measured formation enthalpies by 0.06 eV per atom and volumes by 1.6% on average. Its competing phases and elements may have used any of our builds. Put on one zero, their energies agreed within 0.13 meV per atom in nine of ten, but about one magnetic run in fifty ended in another state."}, "notes": ["A learned potential took the relaxation's first steps, and DFT finished it. No distortion of lower symmetry was looked for, except any that an order of spins or orbitals brings, so the crystal may be unstable against one.", "The values with spin–orbit coupling rest on a further run, with no atom moved and the spins started along c. All the others leave it out.", "The hull is built from a list of measured and predicted phases of these elements, in the same method. Most of those were relaxed by a learned potential and then loosely by DFT, which in a few left the potential's cell as it was.", "In our tests the cohesive energies of 22 transition metals missed by 0.4 eV per atom on average, and a compound carries its elements' errors in proportion.", "The states at the Fermi level are averaged over about 0.1 eV.", "A label such as Ca1 counts that element's sites, in the structure's order.", "Through its 6 N, Ca1 shares edges with 6 Ca, 4 Ce and 2 Ta, and corners with 6 Ta. Through its 6 N, Ca2 shares edges with 6 Ca, 2 Ce and 4 Ta, and corners with 6 Ce. Through its 6 N, Ce shares edges with 6 Ca, 2 Ce and 4 Ta, and corners with 6 Ca. Through its 6 N, Ta shares edges with 6 Ca, 4 Ce and 2 Ta, and corners with 6 Ca.", "The formation energy is relative to fcc Ca, fcc Ce, bcc Ta and N₂ molecules.", "Our list of phases has no other structure of this formula, so none was compared.", "r²SCAN leaves the 4f electron of trivalent Ce at the Fermi level, which can make an insulator a metal. A partly filled 4f shell has several states in r²SCAN, and a calculation can end in one that is up to 0.1 eV per atom above the lowest.", "The moment on Ce is the spin alone, without the orbital moment, which opposes the spin and is usually larger."], "caution": "Some of these results are doubtful; see the notes after them.", "values": {"formation_energy_eV_per_atom": -1.455, "energy_above_hull_meV_per_atom": 80, "cohesive_energy_eV_per_atom": 5.86, "band_gap_eV": 0.0, "states_at_fermi_level_per_eV_per_atom": 0.36, "unenhanced_sommerfeld_coefficient_mJ_per_K2_per_mol_of_atoms": 0.86, "density_g_per_cm3": 6.9, "volume_Å3_per_atom": 13.76, "magnetic_order": "antiferromagnetic", "kind_of_order_is_decided_in_this_method": false, "net_moment_μB_per_formula_unit": 0.0, "formation_energy_with_spin_orbit_eV_per_atom": -1.455, "band_gap_with_spin_orbit_eV": 0.0, "states_at_fermi_level_with_spin_orbit_per_eV_per_atom": 0.37, "dimensions_of_bonding": 3, "is_polar": false, "nearest_neighbours_Å": {"Ta–N": 2.12, "Ce–N": 2.38, "Ca–N": 2.44}, "neighbours": {"Ca1": "6 N (4 at 2.57 and 2 at 2.69 Å) [CaN₆ octahedron, angles 81 to 99°]", "Ca2": "6 N at 2.44 Å [CaN₆ octahedron, angles 79 to 101°]", "Ce": "6 N (4 at 2.38 and 2 at 2.39 Å), 2 Ce at 3.34 Å, 6 Ca (4 at 3.39 and 2 at 3.43 Å) and 4 Ta at 3.39 Å [CeN₆ octahedron, angles 79 to 101°]", "Ta": "6 N (2 at 2.12 and 4 at 2.23 Å), 2 Ta at 3.34 Å, 6 Ca (4 at 3.39 and 2 at 3.43 Å) and 4 Ce at 3.39 Å [TaN₆ octahedron, angles 83 to 97°]", "N1": "1 Ta at 2.12 Å, 2 Ce at 2.38 Å and 3 Ca (2 at 2.44 and 1 at 2.69 Å)", "N2": "2 Ta at 2.23 Å, 1 Ce at 2.39 Å and 3 Ca (1 at 2.44 and 2 at 2.57 Å)"}, "shortest_distances_of_other_pairs_Å": {"Ca–Ca": 3.34}, "lowest_mixture_of_other_formulas": [{"formula": "Ca2TaN3", "space_group": "Cmc2_1", "share_of_atoms": 0.75, "formation_energy_eV_per_atom": -1.48, "structure_is_by_analogy": true}, {"formula": "CeN", "space_group": "Fm-3m", "share_of_atoms": 0.25, "formation_energy_eV_per_atom": -1.7, "structure_is_from": "the Materials Project"}], "energy_above_that_mixture_meV_per_atom": 80}, "structure": {"cell": {"a": 5.904, "b": 3.34, "c": 5.903, "beta": 109.01}, "sites": [["Ca", "1a", 0, 0, 0], ["Ca", "1e", 0.5, 0.5, 0], ["Ce", "1f", 0, 0.5, 0.5], ["Ta", "1g", 0.5, 0, 0.5], ["N", "2m", 0.2741, 0, 0.7152], ["N", "2n", 0.2817, 0.5, 0.2868]], "relaxed_in": "r²SCAN", "before_relaxation": {"source": "a calculated one from the Alexandria database", "space_group": "P2/m", "cell": {"a": 5.905, "b": 3.357, "c": 5.929, "beta": 108.89}, "sites": [["Ca", "1a", 0, 0, 0], ["Ca", "1e", 0.5, 0.5, 0], ["Ce", "1f", 0, 0.5, 0.5], ["Ta", "1g", 0.5, 0, 0.5], ["N", "2m", 0.2702, 0, 0.7149], ["N", "2n", 0.2803, 0.5, 0.2872]]}}, "notes_on_the_results": {"notes": ["The magnetic order is undecided, since the lowest states are too close to rank with confidence. DFT often gives a metal weak moments that the real one lacks, so this one's may not be real."]}, "run_times": {"relaxation_and_ground_state": ["The learned potential PET-MAD, first guess at the structure, which DFT may not use (8 atoms): 14 s on 4 vCPUs (Intel Xeon).", "r²SCAN single point, 8 runs (8 atoms): from 12 s (80 k-points, spin-polarised) to 37 s (324 k-points, spin-polarised, light settings) on 4 vCPUs, summing to 2.7 min.", "r²SCAN single point, 11 runs (spin-polarised): from 11 s (16 atoms, 144 k-points, light settings) to 61 s (16 atoms, 432 k-points) on 16 vCPUs, summing to 4.1 min.", "r²SCAN relaxation, 2 runs (8 atoms, spin-polarised): 16 s (336 k-points, 6 steps) and 36 s (840 k-points, 4 steps) on 16 vCPUs (Intel Xeon).", "r²SCAN single point with band energies (16 atoms, 432 k-points, bands at 288 k-points, spin-polarised): 60 s on 16 vCPUs (Intel Xeon).", "r²SCAN single point with density of states (16 atoms, 108 k-points, 864-point k-mesh for the density of states, spin-polarised): 26 s on 16 vCPUs (Intel Xeon).", "r²SCAN+SOC single point with density of states (16 atoms, 108 k-points, 864-point k-mesh for the density of states): 91 s on 16 vCPUs (Intel Xeon).", "Together these used 2.3 vCPU-hours."]}}